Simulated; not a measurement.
{"formula": "LaPtO3", "space_group": "P2_1/m", "property": "orbital make-up of the electronic states", "method": {"name": "r²SCAN, with Löwdin's projections of the states", "program": "our DFT code", "known_error": "In our tests on 61 crystals, our DFT code and VASP agreed within 0.05 eV on a centre and 1 point on a share nine times in ten, but another choice of orbitals often changes a share by 10 to 60% of itself, and typically moves a centre by 0.1 eV, or by 0.3 for an early metal's d and 0.7 for a metal's p."}, "notes": ["Our DFT code projects the states on free atoms' orbitals, made orthogonal by Löwdin's method, and our own script averages over energy, so counts and shares are approximate.", "A shell's centre is the mean energy of the middle 80% of its filled states, over all its element's atoms, and its marks are the means around their 10% and 90% points. Its count includes its share of the bonds, so a formally empty shell has one too.", "What a shell has below the lowest energy that is counted, as in the 2s bands of N, O and F, is left out, so its count can be short.", "Energies are from the Fermi level, and states are counted down to −12 eV. A shell may have gaps between its marks, so its centre is a mean and needn't be a level. Weight in a distant band can pull a mark far out, and the centre too.", "Densities of states are of both spins, and are converged to about 5%, except beside narrow peaks and in dips. Those at the Fermi level are averaged over about 0.1 eV, so beside a steep edge they take in its tail.", "The rest of the states lies in shells that aren't named, such as most elements' outer s, or in no orbital, as between the atoms. Most metals' empty p shells aren't projected on, so their neighbours' counts and shares take in part of that weight.", "The d shell of La is wide enough to take in part of the neighbours' states, so its weight in the filled states and at the Fermi level can be too high.", "The f shell of La is empty in the free atom, so its count is mixed in from other states, and its weight in the filled states and at the Fermi level depends much on the projection.", "These states are calculated without spin–orbit coupling, which would split Pt 5d.", "The remaining notes are on the crystal's structure and ground state.", "Without a U, r²SCAN can turn an insulating oxide or halide with moments into a metal.", "The magnetic orders were compared without spin–orbit coupling, which is strong on Pt, and can change which is lowest.", "r²SCAN can give a metal moments that are too large, or that the real one lacks, and can choose the wrong order."], "caution": "The crystal's structure or ground state is in some doubt; see the notes after the results.", "values": {"filled_shells": {"La 5d": {"electrons_per_atom": 1.1, "centre_eV": -3.63, "lower_mark_eV": -6.0, "upper_mark_eV": -1.1}, "La 4f": {"electrons_per_atom": 0.2, "centre_eV": -2.49, "lower_mark_eV": -5.1, "upper_mark_eV": -0.5}, "Pt 5d": {"electrons_per_atom": 7.9, "centre_eV": -2.99, "lower_mark_eV": -6.1, "upper_mark_eV": -0.5}, "O 2p": {"electrons_per_atom": 4.8, "centre_eV": -3.43, "lower_mark_eV": -6.0, "upper_mark_eV": -0.9}}, "states_at_the_fermi_level_per_eV_per_atom": 0.23, "mean_states_per_eV_per_atom_in_ranges_from_the_fermi_level": {"−1.5 to 0 eV": 0.71, "−0.3 to 0 eV": 0.47, "0 to 0.3 eV": 0.26, "0 to 1.5 eV": 0.13}, "shares_at_the_fermi_level_percent": {"O 2p": 48, "Pt 5d": 45, "La 5d": 3, "La 4f": 2, "the rest": 2}, "states_at_the_fermi_level_per_eV_per_atom_of_its_element": {"La 5d": 0.035, "La 4f": 0.021, "Pt 5d": 0.53, "O 2p": 0.19}}, "structure": {"cell": {"a": 3.819, "b": 6.976, "c": 5.455, "beta": 92.09}, "sites": [["La", "2e", 0.2745, 0.25, 0.5201], ["Pt", "2a", 0, 0, 0], ["O", "2e", 0.8556, 0.25, 0.144], ["O", "4f", 0.2329, 0.5572, 0.3169]], "relaxed_in": "r²SCAN", "starting_structure": "a calculated one from the Alexandria database"}, "ground_state": {"method": "r²SCAN", "program": "our DFT code", "energy_above_hull_meV_per_atom": 102, "magnetic_order": "ferromagnetic", "kind_of_order_is_decided_in_this_method": false}, "notes_on_the_results": {"notes": ["Within 1.5 eV of the Fermi level the density of states, per eV and atom and averaged over about 0.1 eV, is highest (1.07) at −0.65 eV. It stays above half of that from −1.08 to −0.18 eV. Within 1.5 eV of the Fermi level it is lowest (0.000) at the upper end of that range.", "The remaining notes are on the crystal's structure and ground state.", "Another structure of this formula, one from Alexandria in space group Pbcm, lies 48 meV per atom below the crystal.", "The magnetic order is undecided, since the lowest states are too close to rank with confidence.", "Spin–orbit coupling takes the ground state's density of states at the Fermi level from 0.23 to 0.37 per eV per atom."]}, "run_times": {"this_property": ["Our DFT code, r²SCAN single point with density of states (10 atoms, 315 k-points, 2,040-point k-mesh for the density of states, spin-polarised): 94 s on 16 vCPUs (Intel Xeon)."]}}